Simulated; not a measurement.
{"formula": "C8H6O5Zn", "space_group": "Pca2_1", "property": "relaxed structure and formation energy", "method": {"name": "r²SCAN+rVV10", "program": "dft", "known_error": "On molecular and organic crystals with hydrogen in our tests, none with a Hubbard U, it put 14 formation energies 0.1 eV per atom below their measured enthalpies, and made volumes 5% too small, on average. Its competing phases and elements may have used any of our builds. Put on one zero, their energies agreed within 0.13 meV per atom in nine of ten, but about one magnetic run in fifty ended in another state."}, "notes": ["The hull is built from a list of measured and predicted phases of these elements, in the same method. Most of those were relaxed by a learned potential and then loosely by DFT, which in a few left the potential's cell as it was.", "The formation energy leaves out zero-point energy, which matters with so much hydrogen.", "An organic compound can lie far above the hull and still keep, since its bonds change only over high barriers.", "The groups are judged by their atoms' distances, and leave out bonds to metals.", "A label such as H1 counts that element's sites, in the structure's order.", "The formation energy is relative to hcp Zn, H₂ molecules, graphite and O₂ molecules.", "Our list of phases has no other structure of this formula, so none was compared.", "The gap in r²SCAN+rVV10 is typically 20 to 30% too narrow, by our tests."], "structure": {"cell": {"a": 8.279, "b": 5.947, "c": 16.781}, "sites": [["Zn", "4a", 0.1414, 0.0962, -0.0004], ["H", "4a", -0.0015, 0.4526, 0.4053], ["H", "4a", 0.0419, 0.595, 0.6514], ["H", "4a", 0.0809, 0.76, 0.7859], ["H", "4a", 0.1391, 0.3834, 0.5274], ["H", "4a", 0.1686, 0.9915, 0.2573], ["H", "4a", 0.19, 0.5132, 0.0251], ["C", "4a", 0.0082, 0.5009, 0.7042], ["C", "4a", 0.0149, 0.5259, 0.3468], ["C", "4a", 0.0299, 0.5937, 0.7792], ["C", "4a", 0.0594, 0.7132, 0.1963], ["C", "4a", 0.083, 0.8139, 0.1164], ["C", "4a", 0.0886, 0.7358, 0.339], ["C", "4a", 0.1105, 0.8294, 0.2638], ["C", "4a", 0.1558, 0.8524, 0.4097], ["O", "4a", 0.0498, 0.7017, 0.0542], ["O", "4a", 0.088, 0.8412, 0.4774], ["O", "4a", 0.1386, 0.0124, 0.1121], ["O", "4a", 0.213, 0.9582, 0.9003], ["O", "4a", 0.2539, 0.3899, 0.0019]], "relaxed_in": "r²SCAN+rVV10", "before_relaxation": {"source": "a measured one from the Crystallography Open Database", "space_group": "Pca2_1", "cell": {"a": 8.389, "b": 6.088, "c": 16.879}, "sites": [["Zn", "4a", 0.14, 0.0891, 0], ["H", "4a", 0.0028, 0.4778, 0.397], ["H", "4a", 0.0321, 0.574, 0.6601], ["H", "4a", 0.0689, 0.7225, 0.7859], ["H", "4a", 0.161, 0.393, 0.5389], ["H", "4a", 0.162, 0.9667, 0.2582], ["H", "4a", 0.192, 0.486, 0.0249], ["C", "4a", 0.0028, 0.4944, 0.7048], ["C", "4a", 0.0201, 0.5356, 0.3468], ["C", "4a", 0.0245, 0.5835, 0.7802], ["C", "4a", 0.0632, 0.7146, 0.197], ["C", "4a", 0.0844, 0.8115, 0.1163], ["C", "4a", 0.0907, 0.741, 0.3386], ["C", "4a", 0.1135, 0.8303, 0.2638], ["C", "4a", 0.1557, 0.8561, 0.4091], ["O", "4a", 0.0517, 0.7009, 0.0556], ["O", "4a", 0.0858, 0.8469, 0.4754], ["O", "4a", 0.1372, 0.0055, 0.1117], ["O", "4a", 0.2148, 0.9565, 0.9013], ["O", "4a", 0.2496, 0.3773, 0.0061]]}}, "values": {"formation_energy_eV_per_atom": -0.617, "energy_above_hull_meV_per_atom": 151, "cohesive_energy_eV_per_atom": 5.2, "band_gap_eV": 3.88, "gap_is_direct": false, "least_direct_gap_eV": 3.89, "density_g_per_cm3": 1.99, "volume_Å3_per_atom": 10.33, "magnetic_order": "none", "covalent_groups_of_non_metals_per_formula_unit": {"C8H4O4": 1, "H2O": 1}, "dimensions_of_bonding": 2, "is_polar": true, "nearest_neighbours_Å": {"H–O": 0.98, "H–C": 1.08, "C–O": 1.27, "C–C": 1.39, "Zn–O": 1.95}, "neighbours": {"Zn": "6 O (4 at 1.95 to 1.98 and 2 at 2.63 to 2.73 Å)", "H1, H2, H3 and H5": "1 C at 1.08 Å", "H4 and H6": "1 O at 0.98 to 0.99 Å, facing 1 O at 1.69 to 1.70 Å (O–H···O 162 to 168°)", "C1, C2, C3 and C7": "1 H at 1.08 Å and 2 C at 1.39 to 1.40 Å (C–C–C 120°)", "C4 and C6": "3 C at 1.39 to 1.48 Å", "C5 and C8": "2 O at 1.27 Å (121° apart) and 1 C at 1.48 Å", "O1": "1 C at 1.27 Å and 1 Zn at 2.63 Å (C–O–Zn 76°)", "O2": "1 C at 1.27 Å and 2 Zn at 1.97 and 2.73 Å", "O3 and O4": "1 C at 1.27 Å and 1 Zn at 1.95 Å (C–O–Zn 107 to 111°)", "O5": "2 H at 0.98 and 0.99 Å (110° apart) and 1 Zn at 1.98 Å"}, "shortest_distances_of_other_pairs_Å": {"Zn–C": 2.63}, "lowest_mixture_of_other_formulas": [{"formula": "H2O", "space_group": "R-3", "share_of_atoms": 0.375, "formation_energy_eV_per_atom": -1.067, "structure_is_from": "the Materials Project"}, {"formula": "C", "share_of_atoms": 0.375}, {"formula": "Zn7(CO3)2(OH)10", "space_group": "C2/c", "share_of_atoms": 0.175, "formation_energy_eV_per_atom": -1.403, "structure_is_from": "the Materials Project"}, {"formula": "ZnCO3", "space_group": "R-3c", "share_of_atoms": 0.075, "formation_energy_eV_per_atom": -1.623, "structure_is_from": "the Materials Project"}], "energy_above_that_mixture_meV_per_atom": 151}, "measured": ["Measured at 298 K: a = 8.389 Å, b = 6.088 Å and c = 16.879 Å (Otto and Wheeler, Acta Crystallographica C, 2001; COD 2012005). The relaxed volume is 4.2% smaller. In the measured cell, the relaxed fractional coordinates put every atom but H within 0.11 Å of its measured place, and every H within 0.27 Å. A measured place of H is often rough, above all where it was found with X-rays, which hardly see H and put it too near the atom that it is bonded to."], "notes_on_the_results": {"notes": ["DFT reaches this structure both by itself and after a learned potential has taken the relaxation's first steps. No distortion of lower symmetry was looked for, except any that an order of spins or orbitals brings, so the crystal may be unstable against one.", "Through its 6 O, Zn shares corners with 2 Zn (Zn–O–Zn 131°). That count leaves out C.", "The strongest bonds, judged by their lengths, form layers, and the shortest contact between those is H–O at 1.69 Å. Between atoms other than H it is O–O at 2.66 Å.", "No moments survive from a start with parallel spins.", "The band gap is indirect, from a point near k = (0, 0.31, 0) to the zone-boundary point k = (0, 0.5, 0). At their nearest, the two edges' k-points lie 0.20 Å⁻¹ apart. The least direct gap lies at the zone-boundary point k = (0, 0.5, 0). Here k is in the reciprocal axes of the conventional cell."]}, "run_times": {"relaxation_and_ground_state": ["The learned potential PET-MAD, first guess at the structure, which DFT may not use (80 atoms): 1.9 min on 4 vCPUs (AMD EPYC).", "r²SCAN+rVV10 single point, 2 runs (80 atoms, 12 k-points, spin-polarised): 19 to 24 s each on 16 vCPUs (AMD EPYC).", "r²SCAN+rVV10 relaxation, 4 runs (80 atoms): from 17 s (8 k-points, 5 steps) to 47 s (12 k-points, 12 steps) on 16 vCPUs (AMD EPYC), summing to 1.9 min.", "r²SCAN+rVV10 single point with band energies, 2 runs (80 atoms, 12 k-points): 14 s (bands at 11 k-points) and 25 s (bands at 23 k-points) on 16 vCPUs (AMD EPYC).", "Together these used 59 vCPU-minutes."]}}